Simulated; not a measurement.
{"formula": "Hf6PdGa2", "space_group": "P-62m", "property": "plasma frequency and Fermi velocity", "method": {"name": "r²SCAN", "program": "The DFT code and BoltzTraP2 26.3.1", "known_error": "In our tests on 28 metals, its plasma frequencies missed the measured ones by 13% in the median and were mostly too high, most of all in the magnets Fe and FeSn, at 1.7 and 2.6 times the measured."}, "notes": ["BoltzTraP2 interpolated the bands from 132 irreducible k-points. The sums over the Fermi surface are at 300 K, without spin–orbit coupling. The plasma frequency is Drude's, unscreened. All electrons are taken to have one mean free path λ, which isn't calculated. Correlations that make electrons heavier are left out."], "caution": "Some of these results are doubtful; see the notes after them.", "structure": {"cell": {"a": 7.833, "c": 3.351}, "sites": [["Hf", "3f", 0.4013, 0, 0], ["Hf", "3g", 0.7328, 0, 0.5], ["Pd", "1a", 0, 0, 0], ["Ga", "2d", "1/3", "2/3", 0.5]], "relaxed_in": "r²SCAN", "starting_structure": "a calculated one from the Alexandria database"}, "values": {"plasma_frequency_eV": 3.75, "rms_fermi_velocity_1e5_m_per_s": 3.88, "resistivity_times_mean_free_path_1e-16_ohm_m2": 15.0, "lowest_plasma_frequency_eV": 1.77, "highest_plasma_frequency_eV": 5.99, "resistivity_times_mean_free_path_along_best_axis_1e-16_ohm_m2": 6.41, "resistivity_times_mean_free_path_along_worst_axis_1e-16_ohm_m2": 46.0}, "ground_state": {"method": "r²SCAN", "program": "dft", "energy_above_hull_meV_per_atom": 41, "magnetic_order": "none"}, "notes_on_the_results": {"notes": ["The plasma frequency is 1.77 eV in the ab plane and 5.99 along c, with a root mean square of 3.75. On their own k-mesh, these sums have 0.71 states per eV and atom at the Fermi level.", "The resistivity times λ is 46.0 × 10⁻¹⁶ Ω m² in the ab plane and 6.41 along c, with a harmonic mean of 15.0.", "Its free electrons move almost only along one direction. Such a metal often opens a gap by a Peierls distortion, which needs a larger cell or less symmetry than the relaxation allows."]}, "run_times": {"this_property": ["r²SCAN single point with band energies (9 atoms, 300 k-points, bands at 56 k-points): 42 s on 4 vCPUs (Intel Xeon).", "r²SCAN single point with band energies, 2 runs (9 atoms, 300 k-points): 19 s (bands at 132 k-points) and 48 s (bands at 320 k-points) on 16 vCPUs.", "BoltzTraP2, band interpolation and Boltzmann transport, 2 runs (9 atoms, 9 bands): 4 s (56 irreducible k-points) and 4 s (132 irreducible k-points) on 4 vCPUs (AMD EPYC).", "Together these used 21 vCPU-minutes."]}}